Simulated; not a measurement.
{"formula": "Rb3Li2UCl9", "space_group": "P-3m1", "property": "magnetic ground state among collinear orders", "method": {"name": "r²SCAN+U (U = 1 eV on uranium)", "program": "dft", "known_error": "On oxides and halides of Ce and uranium we have tested it on only two measured magnets, which are too few to give its error."}, "notes": ["The moments are spins alone, and a site's is that within a sphere whose radius is about 0.4 of its atom's shortest bond.", "The values with spin–orbit coupling rest on a further run, with no atom moved and the spins started along c. All the others leave it out. A small change in an actinide's spin doesn't show that the coupling matters little.", "The moments on uranium are the spins alone, without the orbital moment, which opposes the spin and is usually as large or larger. The real moments on uranium, and their order, may be quite different, or they may vanish.", "In our tests on UO₂, CeO₂ and CeF₃, the gap in r²SCAN+U was about 1 to 3 eV too narrow (against the measured gaps in Chen and Kaltsoyannis, J. Phys. Chem. C 126, 11426, 2022; Lukens et al., Chemical Science, 2023; and Itoh et al., Journal of Luminescence, 2009).", "With spin–orbit coupling a gap in r²SCAN+U is usually too narrow, so it needn't be nearer the real one than the gap without."], "caution": "Some of these results are doubtful; see the notes after them.", "values": {"magnetic_order": "ferromagnetic", "kind_of_order_is_decided_in_this_method": false, "net_moment_μB_per_formula_unit": 2.0, "magnetisation_T": 0.055, "site_moments_μB": {"U": 1.88}, "with_spin_orbit": {"sizes_of_spin_moments_μB": {"U": 1.77}, "net_spin_moment_μB_per_formula_unit": 1.9}, "without_it_on_the_same_k_points": {"sizes_of_spin_moments_μB": {"U": 1.88}, "net_spin_moment_μB_per_formula_unit": 2.0}, "list_of_orders": [{"order": "spins opposed in 2/3 of the U–U pairs at 7.29 Å and none at 9.27 Å", "energy_meV_per_magnetic_atom": -0.2}, {"order": "spins opposed in 2/3 of the U–U pairs at 7.29 Å and all at 9.27 Å", "energy_meV_per_magnetic_atom": -0.2}, {"order": "spins opposed in none of the U–U pairs at 7.29 Å and all at 9.27 Å", "energy_meV_per_magnetic_atom": 0.0}, {"order": "parallel spins", "energy_meV_per_magnetic_atom": 0}]}, "structure": {"cell": {"a": 7.286, "c": 9.269}, "sites": [["Rb", "1a", 0, 0, 0], ["Rb", "2d", "1/3", "2/3", 0.2819], ["Li", "2d", "1/3", "2/3", 0.8881], ["U", "1b", 0, 0, 0.5], ["Cl", "3e", 0.5, 0, 0], ["Cl", "6i", 0.1679, 0.8321, 0.6668]], "relaxed_in": "r²SCAN+U (U = 1 eV on uranium)", "starting_structure": "a calculated one from the Alexandria database"}, "ground_state": {"method": "r²SCAN+U", "program": "dft", "energy_above_hull_meV_per_atom": 19}, "notes_on_the_results": {"notes": ["By their coarse meshes of k-points, the list's energies can be several meV off.", "The magnetic order is undecided, since the lowest states are too close to rank with confidence. One of them has opposed spins and no net moment, and the values are for another. The spins lie 7.3 Å or more apart and hardly couple, so they would be paramagnetic at all but the lowest temperatures.", "No state is clearly lower than this one, of those found from five collinear starts. The list's distances and energies, per U, are from rougher runs with fewer k-points, on the structure relaxed from parallel spins. With the full k-points, and relaxed only where that promised a gain, the best other state lies 0.1 meV per U lower. That is so slight that parallel spins are shown by convention. The gap depends on the order: in r²SCAN+U and on the same k-points, another state, with opposed spins and no net moment, has a gap that is 0.07 eV wider. The list leaves out the state without moments, which lies at +1143.", "The electrons with a U may settle in several states, and this is the lowest that a search found in this cell."]}}